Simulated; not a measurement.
{"formula": "Pd3Ge", "space_group": "Pm-3m", "property": "plasma frequency and Fermi velocity", "method": {"name": "r²SCAN", "program": "The DFT code and BoltzTraP2 26.3.1", "known_error": "In our tests on 28 metals, its plasma frequencies missed the measured ones by 13% in the median and were mostly too high, most of all in the magnets Fe and FeSn, at 1.7 and 2.6 times the measured."}, "notes": ["BoltzTraP2 interpolated the bands from 330 irreducible k-points. The sums over the Fermi surface are at 300 K, without spin–orbit coupling. The plasma frequency is Drude's, unscreened. All electrons are taken to have one mean free path λ, which isn't calculated. Correlations that make electrons heavier are left out."], "caution": "The crystal's structure or ground state is in some doubt; see the notes after the results.", "structure": {"cell": {"a": 3.895}, "sites": [["Pd", "3c", 0, 0.5, 0.5], ["Ge", "1a", 0, 0, 0]], "relaxed_in": "r²SCAN", "starting_structure": "a calculated one from the Alexandria database"}, "values": {"plasma_frequency_eV": 1.64, "rms_fermi_velocity_1e5_m_per_s": 2.31, "resistivity_times_mean_free_path_1e-16_ohm_m2": 49.5}, "ground_state": {"method": "r²SCAN", "program": "dft", "energy_above_hull_meV_per_atom": 90, "magnetic_order": "none"}, "notes_on_the_results": {"notes": ["On their own k-mesh, these sums have 0.29 states per eV and atom at the Fermi level.", "The remaining notes are on the crystal's structure and ground state.", "The crystal lies 90 meV per atom above another structure of this formula, one built by analogy with a form of Pd₃Si, in space group Pnma."]}, "run_times": {"this_property": ["r²SCAN single point with band energies, 5 runs (4 atoms, 686 k-points): from 6 s (bands at 60 k-points) to 12 s (bands at 320 k-points) on 4 vCPUs (AMD EPYC), summing to 44 s.", "BoltzTraP2, band interpolation and Boltzmann transport, 3 runs (4 atoms, 4 bands): from 5 s (60 irreducible k-points) to 6 s (330 irreducible k-points) on 4 vCPUs (AMD EPYC), summing to 16 s.", "Together these used 4.0 vCPU-minutes."]}}